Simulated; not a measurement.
{"formula": "Sc4Bi2SbTe", "space_group": "P2/m", "property": "orbital make-up of the electronic states", "method": {"name": "r²SCAN+rVV10, with Löwdin's projections of the states", "program": "our DFT code", "known_error": "In our tests on 61 crystals, our DFT code and VASP agreed within 0.05 eV on a centre and 1 point on a share nine times in ten, but another choice of orbitals often changes a share by 10 to 60% of itself, and typically moves a centre by 0.1 eV, or by 0.3 for an early metal's d and 0.7 for a metal's p."}, "notes": ["Our DFT code projects the states on free atoms' orbitals, made orthogonal by Löwdin's method, and our own script averages over energy, so counts and shares are approximate.", "A shell's centre is the mean energy of the middle 80% of its filled states, over all its element's atoms, and its marks are the means around their 10% and 90% points. Its count includes its share of the bonds, so a formally empty shell has one too.", "Energies are from the Fermi level, and states are counted down to −17 eV. A shell may have gaps between its marks, so its centre is a mean and needn't be a level. Weight in a distant band can pull a mark far out, and the centre too.", "Densities of states are of both spins, and are converged to about 5%, except beside narrow peaks and in dips. Those at the Fermi level are averaged over about 0.1 eV, so beside a steep edge they take in its tail.", "The rest of the states lies in shells that aren't named, such as most elements' outer s, or in no orbital, as between the atoms. Most metals' empty p shells aren't projected on, so their neighbours' counts and shares take in part of that weight.", "The d shell of Sc is wide enough to take in part of the neighbours' states, so its weight in the filled states and at the Fermi level can be too high.", "These states are calculated without spin–orbit coupling, which would split Bi 6p, Sb 5p and Te 5p."], "structure": {"cell": {"a": 7.246, "b": 4.185, "c": 7.254, "beta": 109.44}, "sites": [["Sc", "2m", 0.2443, 0, 0.7457], ["Sc", "2n", 0.2453, 0.5, 0.2506], ["Bi", "1a", 0, 0, 0], ["Bi", "1e", 0.5, 0.5, 0], ["Sb", "1f", 0, 0.5, 0.5], ["Te", "1g", 0.5, 0, 0.5]], "relaxed_in": "r²SCAN+rVV10", "starting_structure": "a calculated one from the Alexandria database"}, "values": {"filled_shells": {"Sc 3d": {"electrons_per_atom": 1.8, "centre_eV": -2.63, "lower_mark_eV": -6.9, "upper_mark_eV": -0.6}, "Bi 6s": {"electrons_per_atom": 1.7, "centre_eV": -11.43, "lower_mark_eV": -11.9, "upper_mark_eV": -10.4}, "Bi 6p": {"electrons_per_atom": 4.0, "centre_eV": -2.86, "lower_mark_eV": -4.7, "upper_mark_eV": -1.6}, "Sb 5s": {"electrons_per_atom": 1.6, "centre_eV": -9.94, "lower_mark_eV": -10.2, "upper_mark_eV": -8.7}, "Sb 5p": {"electrons_per_atom": 4.1, "centre_eV": -3.03, "lower_mark_eV": -4.8, "upper_mark_eV": -1.8}, "Te 5s": {"electrons_per_atom": 1.7, "centre_eV": -12.74, "lower_mark_eV": -13.0, "upper_mark_eV": -11.6}, "Te 5p": {"electrons_per_atom": 4.7, "centre_eV": -4.39, "lower_mark_eV": -5.4, "upper_mark_eV": -2.7}}, "states_at_the_fermi_level_per_eV_per_atom": 0.31, "mean_states_per_eV_per_atom_in_ranges_from_the_fermi_level": {"−1.5 to 0 eV": 0.2, "−0.3 to 0 eV": 0.25, "0 to 0.3 eV": 0.46, "0 to 1.5 eV": 1.33}, "shares_at_the_fermi_level_percent": {"Sc 3d": 83, "Bi 6p": 6, "Sb 5p": 2, "Te 5p": 2, "the rest": 6}, "states_at_the_fermi_level_per_eV_per_atom_of_its_element": {"Sc 3d": 0.51, "Bi 6s": 0.002, "Bi 6p": 0.07, "Sb 5s": 0.002, "Sb 5p": 0.058, "Te 5s": 0.003, "Te 5p": 0.047}}, "ground_state": {"method": "r²SCAN+rVV10", "program": "our DFT code", "energy_above_hull_meV_per_atom": 18, "magnetic_order": "none"}, "notes_on_the_results": {"notes": ["Within 1.5 eV of the Fermi level the density of states, per eV and atom and averaged over about 0.1 eV, is highest (2.78) at the upper end of that range. Within 1.5 eV of the Fermi level it is lowest (0.12) at −0.70 eV."]}, "run_times": {"this_property": ["Our DFT code, r²SCAN+rVV10 single point with density of states (8 atoms, 225 k-points, 1,600-point k-mesh for the density of states): 39 s on 16 vCPUs (AMD EPYC)."]}}